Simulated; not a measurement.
{"formula": "LaTl", "space_group": "Pm-3m", "property": "electron–phonon coupling and superconductivity", "method": {"name": "Harmonic phonons and their coupling to the electrons by linear response in r²SCAN, without spin–orbit coupling, and then the isotropic Eliashberg equations, with an assumed μ* of 0.13, the conventional value (arXiv:cond-mat/9604124), which we take at the phonons' root mean square energy", "program": "dft", "known_error": "In our tests on 39 superconductors it gave 0.3 to 5.5 times the measured transition temperature, and typically 1.3 times, on 20 its λ was typically 1.5 times the value inferred from experiment, and a few metals that hardly superconduct, or don't, got transitions of up to 12 K."}, "notes": ["The mesh of phonons stands for a supercell 14 Å wide. The electrons' smearing of 0.4 eV, with which the phonons were calculated, can hide a weak charge-density wave. For the sums over the Fermi surface, the phonons and their coupling were interpolated onto a much denser mesh.", "The anisotropic transition temperature is from equations that let the gap vary over the Fermi surface, and follow the density of states away from the Fermi level.", "Spin–orbit coupling is left out, which may matter with Tl.", "A transition temperature of zero means that none was found down to 0.1 K."], "values": {"electron_phonon_coupling_lambda": 0.4, "lambda_by_the_element_that_moves": {"La": 0.17, "Tl": 0.24}, "three_lowest_branches_share_of_lambda_percent": 69, "most_strongly_coupled_share_of_the_zone_that_gives_half_of_lambda_percent": 31, "superconducting_temperature_K": 0.0, "superconducting_temperature_at_other_mu_star_K": {"0.10": 0.23, "0.16": 0}, "superconducting_temperature_anisotropic_K": 0.26, "sommerfeld_coefficient_with_phonon_enhancement_mJ_per_K2_per_mol_of_formula_units": 4.8, "states_of_both_spins_at_fermi_level_per_eV_per_atom": 0.72, "plasma_energy_eV": 3.5, "root_mean_square_fermi_speed_1e6_m_per_s": 0.46, "coupling_weighted_logarithmic_mean_phonon_energy_meV": 5.5, "coupling_weighted_root_mean_square_phonon_energy_meV": 7.7, "lambda_times_mean_square_phonon_energy_meV2": 24, "phonon_energy_below_which_half_of_lambda_lies_meV": 6.0, "highest_phonon_energy_meV": 16}, "structure": {"cell": {"a": 3.977}, "sites": [["La", "1a", 0, 0, 0], ["Tl", "1b", 0.5, 0.5, 0.5]], "relaxed_in": "r²SCAN", "starting_structure": "a measured one from the Crystallography Open Database"}, "ground_state": {"method": "r²SCAN", "program": "dft", "energy_above_hull_meV_per_atom": 0, "magnetic_order": "none"}, "notes_on_the_results": {"notes": ["With an eighth of the points on the mesh for the Fermi surface, λ comes out 2% higher. The full mesh's density of states is within 3% of the converged one. The phonons' own mesh wasn't refined."]}, "run_times": {"this_property": ["r²SCAN single point (2 atoms, 128 k-points): 5 s on 4 vCPUs (AMD EPYC).", "r²SCAN relaxation, 2 runs (2 atoms): 7 s (1,458 k-points, 3 steps) and 9 s (3,456 k-points, 2 steps) on 4 vCPUs (AMD EPYC).", "r²SCAN DFPT electron–phonon coupling with its ground state, Boltzmann resistivity and Eliashberg equations (2 atoms, 864 k-points, 32-point q-mesh, 23,328-point fine k- and q-mesh): 2.5 min on 16 vCPUs (AMD EPYC).", "Together these used 42 vCPU-minutes."]}}